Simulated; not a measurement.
{"formula": "Cu2ZnGeSe2S2", "space_group": "Fmm2", "property": "quasiparticle band gap", "method": {"name": "G₀W₀ from r²SCAN with the DFT code's correction for the incomplete basis, without phonons or spin–orbit coupling, but for the values that name the coupling", "program": "The DFT code, with the basis correction from", "known_error": "In our tests on 40 compounds of Cu, G₀W₀ from r²SCAN with the basis correction and the self-energy's diagonal alone missed 26 measured band gaps by 0.3 eV on average (by 14% in the median) and by 0.8 at worst, and was too wide in 6 and too narrow in 20. It lay from 0.19 eV below to 0.78 eV above the 14 measured optical gaps, which excitons can lower, and differed from them by 7% in the median. Spin–orbit coupling was included in those tests."}, "notes": ["For the gap with spin–orbit coupling, each band edge is moved as the coupling moves it in r²SCAN."], "structure": {"cell": {"a": 7.619, "b": 7.723, "c": 10.919}, "sites": [["Cu", "8b", 0.25, 0.25, 0], ["Zn", "4a", 0, 0, 0.2289], ["Ge", "4a", 0, 0, 0.7338], ["Se", "8c", 0, 0.2466, 0.8647], ["S", "8d", 0.2404, 0, 0.6087]], "relaxed_in": "r²SCAN", "starting_structure": "a calculated one from the Materials Project"}, "values": {"band_gap_eV": 1.11, "gap_type": "direct", "valence_top_at": "Γ", "conduction_bottom_at": "Γ", "least_direct_gap_eV": 1.11, "numerical_error_eV": 0.26, "quasiparticle_weight_at_valence_top": 0.69, "quasiparticle_weight_at_conduction_bottom": 0.74, "gap_between_the_same_states_in_r²SCAN_eV": 0.4, "gap_between_the_same_states_with_bare_exchange_eV": 8.1, "band_gap_with_spin_orbit_eV": 1.1, "least_direct_gap_with_spin_orbit_eV": 1.1}, "measured": ["Measured on Cu2ZnGeS2Se2 (alloy, I-4): band gap 1.69 eV (film, external quantum efficiency edge)."], "ground_state": {"method": "r²SCAN", "program": "dft", "energy_above_hull_meV_per_atom": 16, "band_gap_eV": 0.4, "magnetic_order": "none"}, "notes_on_the_results": {"notes": ["On 96 k-points, with the screening and the empty bands cut off at 100 eV, G₀W₀'s gap is an unconverged 0.79 eV between the final edge states. Extrapolating the mesh, from 32 and 96 points, changes that by +0.07 eV. The DFT code's own correction for the incomplete basis, taken from two further runs on that finer mesh, one without it and one with it and with the program's own choice of bands and screening cutoff, changes it by +0.26 eV. The numerical error is about ±0.26 eV, mostly from the basis. The basis's share of that error isn't measured for this crystal, but is taken as 40% of the correction, and at least 0.25 eV.", "The compact d levels of Cu and Zn converge very slowly with the basis in GW, so where they form a band edge, the gap rests on the DFT code's correction for that basis, and may be off by a few tenths of an eV. Its accuracy isn't established for Zn, where the error may be larger.", "Spin–orbit coupling changes r²SCAN's gap by under 0.02 eV.", "As is usual, this G₀W₀ takes only the self-energy's diagonal, and linearises the quasiparticle equation. The weights Z are from the runs without the basis correction.", "The DFT code gives the quasiparticle levels and their correction for the basis, and our own scripts extrapolate them in k-points and interpolate them onto a denser mesh of k-points.", "The remaining notes are on the crystal's structure and ground state.", "Another structure of this formula, one from the Materials Project in space group Pmn2_1, lies 9 meV per atom below the crystal."]}, "run_times": {"this_property": ["G₀W₀@r²SCAN quasiparticle energies with their ground state (8 atoms, 32 k-points, 419 bands, 100 eV screening cutoff): 42 s on 4 vCPUs (Intel Xeon).", "G₀W₀@r²SCAN quasiparticle energies with their ground state (8 atoms, 96 k-points, 419 bands, 100 eV screening cutoff): 50 s on 16 vCPUs (Intel Xeon).", "r²SCAN single point with band energies, 2 runs (8 atoms, 128 k-points): 12 s (bands at 15 k-points) and 21 s (bands at 2 k-points) on 4 vCPUs (Intel Xeon).", "G₀W₀@r²SCAN quasiparticle energies without the basis correction, with their ground state (8 atoms, 96 k-points, 419 bands, 100 eV screening cutoff): 2.4 min on 4 vCPUs (Intel Xeon).", "G₀W₀@r²SCAN quasiparticle energies with the basis correction, with their ground state (8 atoms, 96 k-points, 274 bands, 100 eV screening cutoff): 2.8 min on 4 vCPUs (Intel Xeon).", "r²SCAN+SOC single point with band energies (8 atoms, 96 k-points, with a search for the band edges over many further k-points): 24 s on 16 vCPUs (Intel Xeon).", "Together these used 46 vCPU-minutes."]}}